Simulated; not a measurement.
{"formula": "Ba2VO(PO4)2", "space_group": "C2/c", "property": "lattice thermal conductivity", "of": {"temperature_K": 600}, "method": {"name": "the phonons' Boltzmann equation with three-phonon, four-phonon and isotope scattering but none by spins, and wave-like tunnelling between branches, on forces from r²SCAN+U", "program": "The DFT code, phono3py 4.13 and FourPhonon 1.3, with our own scripts for the force constants", "known_error": "In our tests near 300 K, some in PBEsol, crystals that were too anharmonic for this method or had imaginary modes came out at 0.3 to 4 times the measured value."}, "notes": ["The forces are those of the ferromagnetic state that was calculated, at 0 K. Heat that the spins carry is left out, and so is their scattering of phonons. That scattering would lower the lattice's part, above all where the spins are disordered. In our test at 300 K, MnF₂, MnO and MnTe, and NiO and Fe₂O₃ with a U, came out at 0.7 to 1.4 times their measured conductivities, but Cr₂O₃ at 3.4 times.", "Wavevectors q are in the reciprocal axes of the conventional cell.", "The remaining notes are on the crystal's structure and ground state.", "A measured crystal that otherwise matches it is reported with a distortion to a lower symmetry, which the calculated one lacks.", "r²SCAN+U can choose the wrong magnetic order, or give one to a crystal that really has none.", "A U can give moments to a compound with one d electron that really has none, as it does the metal SrVO₃, and VO₂, whose ions really pair."], "caution": "Some of these results are doubtful; see the notes after them.", "values": {"conductivity_W_per_m_K": null}, "structure": {"cell": {"a": 17.633, "b": 5.483, "c": 9.453, "beta": 110.28}, "sites": [["Ba", "8f", 0.1628, 0.0183, 0.3271], ["V", "4e", 0, 0.5655, 0.25], ["P", "8f", 0.1306, 0.4688, 0.5743], ["O", "4e", 0, 0.8626, 0.25], ["O", "8f", 0.0556, 0.401, 0.4351], ["O", "8f", 0.1037, 0.4868, 0.7149], ["O", "8f", 0.1694, 0.29, 0.0582], ["O", "8f", 0.1909, 0.2572, 0.6016]], "relaxed_in": "r²SCAN+U (U = 1 eV on V)", "starting_structure": "a calculated one from the Materials Project"}, "ground_state": {"method": "r²SCAN+U", "program": "dft", "energy_above_hull_meV_per_atom": 0, "magnetic_order": "ferromagnetic", "kind_of_order_is_decided_in_this_method": false}, "notes_on_the_results": {"notes": ["The conductivity isn't settled, since at 600 K the calculated widths of its phonons are on average 9.9% of their frequencies, and we trust this perturbation theory only up to 8%. Without four-phonon scattering, whose calculated rates are unsure once they are so high, the mean width would be 5.6%. The fitted force constants give no imaginary phonon.", "The solution itself came to 0.86 W/(m K), as a mean over directions. That and the figures below may be far off, and count as no values. In our tests, crystals that were too anharmonic mostly came out at 0.4 to 0.9 times their measured conductivities, but CuI at 4 times. The force constants were fitted to the forces in 70 randomly displaced supercells, with Born charges found by perturbation theory with PBEsol+U, on the crystal as relaxed in that, with a U of 2.4 eV on V.", "By direction, the solution came to 0.91 W/(m K) along a, 0.61 along b and 1.16 along c, and its principal values are 0.61, 0.80 and 1.18. The lowest lies along b.", "The heat capacity is 2.38 MJ/(m³ K). In displacements as large as classical thermal motion's, the cubic forces are 20% of the harmonic ones. The strongest bonds set that figure, which says little of a loosely held atom. Over all the modes, most of which carry little heat, the phonons' widths are on average 9.9% of their frequencies, and would be 5.6% without four-phonon scattering. Four-phonon collisions make 29% of the scattering of those that carry the heat.", "Half of the heat is carried by phonons below 53 cm⁻¹, and nine tenths below 473, in a spectrum that reaches 1139 and whose widest gap runs from 676 to 931. Half is carried by free paths of over 1.4 nm, in modes that hold 1.1% of the heat capacity. Half is carried by phonons that are faster than 2.2 km/s, and half by those that live longer than 0.77 ps. These medians follow whichever modes still carry the heat, so more scattering can raise them.", "By frequency, in steps of 100 cm⁻¹ from zero, the shares of the heat are 61, 6, 10, 8, 8, 2 and 2%, with 4% above 700. By branch, counted from the lowest at each wavevector, the first 6 carry 16, 19, 11, 8, 1 and 1%, and the other 78 together 44%.", "These are the 8 modes with the largest shares of the heat on this mesh of 210 wavevectors, each with its number of equivalent wavevectors, its frequency, speed and lifetime, and their joint share: branch 4 at q = (1/3, 0, −1/5), ×2, 47 cm⁻¹, 5.3 km/s, 4.3 ps, 4.8%; branch 2 at q = (1/3, 0, 0), ×2, 19 cm⁻¹, 2.9 km/s, 14 ps, 4.2%; branch 2 at q = (0, 0, 1/5), ×2, 23 cm⁻¹, 3.1 km/s, 8.5 ps, 3.2%; branch 3 at q = (1/3, 0, 0), ×2, 35 cm⁻¹, 5.0 km/s, 3.6 ps, 3.2%; branch 3 at q = (0, 0, 1/5), ×2, 36 cm⁻¹, 4.6 km/s, 3.2 ps, 2.7%; branch 1 at q = (0, 1/7, 1/5), ×4, 28 cm⁻¹, 2.1 km/s, 6.7 ps, 2.4%; branch 1 at q = (0, 1/7, 0), ×2, 20 cm⁻¹, 2.3 km/s, 8.1 ps, 2.2%; branch 3 at q = (1/3, 1/7, 0), ×4, 49 cm⁻¹, 4.0 km/s, 1.7 ps, 2.1%. The modes nearest Γ also stand for the longer waves that the mesh misses, so their shares, and those of the lowest frequencies, depend on the mesh. The four-phonon rates are sampled at random, so the lifetime and share of a mode that is scattered mostly that way can be far off.", "It would be 23% higher without four-phonon scattering, the same with one isotope of each element, and the same by relaxation times. Tunnelling between modes gives 55% of it, or 0.47 W/(m K), which is left out of the shares of the heat above. Our own correction for the longest sound waves, which phono3py's mesh samples poorly, gives 7% of the conductivity. In grains of 100 nm, whose walls scatter every phonon, it is 0.83 W/(m K), or 97% as much. That includes 0.47 W/(m K) of tunnelling, which was calculated again with the walls' scattering added to the modes' widths. Of the heat in those grains, tunnelling aside, half is carried below 66 cm⁻¹ and nine tenths below 478, and the lowest three branches carry 43%. With tunnelling, the conductivity within such a grain is 0.87 W/(m K) along a, 0.59 along b and 1.13 along c. Tunnelling isn't calculated again for the mean values without four-phonon scattering and with one isotope of each element, but is held at 0.47 W/(m K).", "By the fitted force constants, the lowest optical mode at Γ is 42 cm⁻¹, with 72% of its kinetic energy on Ba and 19% on O; and the lowest mode of the waves that double the cell, at the zone-boundary point q = (1, 0, 0), is 35 cm⁻¹, moving the atoms mostly along b, with 47% of its kinetic energy on Ba, 30% on O and 14% on P. Under 40 cm⁻¹ the fit can be off by tens of cm⁻¹, and can hide a weak instability. A mode can be low because its atoms are heavy, so these shares needn't show which atom is held most loosely.", "At 600 K its phonons are strongly damped. Heat then also shifts their frequencies, which is left out, and can change the value by a third or more.", "A separate calculation of its harmonic spectrum, by frozen waves, found no imaginary mode at its own wavevectors.", "The remaining notes are on the crystal's structure and ground state.", "The magnetic order is undecided, since the lowest states are too close to rank with confidence."]}, "run_times": {"this_property": ["Drawing of randomly displaced supercells: 4 s on 4 vCPUs (AMD EPYC).", "r²SCAN+U single point, 74 runs (spin-polarised): from 22 s (140 atoms, 1 k-point) to 82 s (140 atoms, 4 k-points) on 16 vCPUs (AMD EPYC), summing to 53 min.", "PBEsol+U single point, 2 runs (28 atoms, 24 k-points, spin-polarised): 18 to 19 s each on 4 vCPUs (AMD EPYC).", "PBEsol+U single point (28 atoms, 108 k-points, spin-polarised): 22 s on 16 vCPUs (AMD EPYC).", "PBEsol+U search for the lowest filling of the orbitals (28 atoms, 9 k-points, spin-polarised, light settings): 11 s on 4 vCPUs (AMD EPYC).", "PBEsol+U relaxation (28 atoms, 24 k-points, spin-polarised, 7 steps): 18 s on 16 vCPUs (AMD EPYC).", "PBEsol+U single point with band energies, 2 runs (28 atoms, 108 k-points, spin-polarised): 29 s (bands at 25 k-points) and 41 s (bands at 66 k-points) on 16 vCPUs (AMD EPYC).", "PBEsol+U DFPT permittivity and Born charges with their ground state (28 atoms, 36 k-points, further k-points of its own for the field's response, spin-polarised): 85 s on 16 vCPUs (AMD EPYC).", "phono3py and FourPhonon, phonon Boltzmann transport with three-phonon scattering and randomly sampled four-phonon processes, after a fit of force constants to given forces (28 atoms, 210 three-phonon q-points): 11 min on 16 vCPUs (AMD EPYC).", "Together these used 18 vCPU-hours."]}}